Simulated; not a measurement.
{"formula": "Pb5SnBr12", "space_group": "C2/m", "property": "effective masses", "method": {"name": "r²SCAN+rVV10 without spin–orbit coupling or phonons, as the bare bands' conductivity masses, averaged over each edge's carriers at 300 K", "program": "The DFT code and BoltzTraP2 26.3.1"}, "notes": ["The layers lie in the ab plane.", "A carrier's mass is the harmonic mean over directions.", "The distance to the next band is the least at one k-point, among the states within 0.1 eV of the edge.", "A density-of-states mass gives the effective density of states at 300 K, and can lie under the conductivity mass where a band isn't parabolic.", "Spin–orbit coupling on its heavy atoms can change the masses markedly.", "The calculated cell is nearly 3 copies of a smaller one. That folds the bands, so the next band can be the same one, brought from another wavevector.", "The remaining notes are on the crystal's structure and ground state.", "Without spin–orbit coupling, the gap in r²SCAN+rVV10 of a halide of Tl or Pb is typically about 10% too narrow.", "With spin–orbit coupling a gap in r²SCAN+rVV10 is usually too narrow, so it needn't be nearer the real one than the gap without."], "caution": "Some of these results are doubtful; see the notes after them.", "structure": {"cell": {"a": 7.614, "b": 13.187, "c": 12.764, "beta": 101.47}, "sites": [["Pb", "2a", 0, 0, 0], ["Pb", "4g", 0, 0.3332, 0], ["Pb", "4h", 0, 0.1667, 0.5], ["Sn", "2d", 0, 0.5, 0.5], ["Br", "4i", 0.2151, 0, 0.632], ["Br", "4i", 0.378, 0, 0.1333], ["Br", "8j", 0.2084, 0.3356, 0.632], ["Br", "8j", 0.1221, 0.1666, 0.8659]], "relaxed_in": "r²SCAN+rVV10", "starting_structure": "a calculated one from the Alexandria database"}, "values": {"electron_mass_mₑ": 0.47, "electron_masses_by_direction_mₑ": {"along a": 0.34, "along b": 0.34, "normal to the ab plane": 2.1}, "electron_mass_within_layers_mₑ": 0.34, "electron_density_of_states_mass_mₑ": 0.58, "effective_density_of_conduction_states_at_300_K_per_cm3": 1.1e+19, "distance_to_the_next_conduction_band_eV": 0.06, "hole_mass_mₑ": 4.3, "hole_masses_by_direction_mₑ": {"normal to the bc plane": 3.0, "along b": 3.3, "along c": 15}, "hole_mass_within_layers_mₑ": 3.2, "hole_density_of_states_mass_mₑ": 3.3, "effective_density_of_valence_states_at_300_K_per_cm3": 1.5e+20, "distance_to_the_next_valence_band_eV": 0.48}, "ground_state": {"method": "r²SCAN+rVV10", "program": "dft", "energy_above_hull_meV_per_atom": 42, "magnetic_order": "none"}, "notes_on_the_results": {"on_the_method": {"known_error": "We have no test on bands as narrow as its holes', whose masses depend strongly on the functional, and whose real carriers often hop as small polarons."}}, "run_times": {"this_property": ["r²SCAN+rVV10 single point with band energies, 6 runs (18 atoms, 18 k-points): from 7 s (bands at 32 k-points) to 50 s (bands at 320 k-points) on 16 vCPUs (AMD EPYC), summing to 2.0 min.", "BoltzTraP2, band interpolation and Boltzmann transport (18 atoms, 3 bands, 404 irreducible k-points): 11 s on 4 vCPUs (AMD EPYC).", "Together these used 34 vCPU-minutes."]}}